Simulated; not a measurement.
{"formula": "BaCaFe4O8", "space_group": "P-31m", "property": "orbital make-up of the electronic states", "method": {"name": "r²SCAN+U (U = 2.5 eV on Fe), with Löwdin's projections of the states", "program": "our DFT code", "known_error": "In our tests on eleven compounds of Cr to Ni, VASP's U, which acts on other orbitals than our DFT code's, gave the d states 1 to 9 points more of the valence edge, in one made the lowest empty state another band's, and moved the d states' centre up by up to 0.4 eV and the anion's p down by up to 0.6 in the five where those were compared, while another choice of orbitals often changes a share by 10 to 60% of itself."}, "notes": ["Our DFT code projects the states on free atoms' orbitals, made orthogonal by Löwdin's method, and our own script averages over energy, so counts and shares are approximate.", "A shell's centre is the mean energy of the middle 80% of its filled states, over all its element's atoms, and its marks are the means around their 10% and 90% points. Its count includes its share of the bonds, so a formally empty shell has one too.", "What a shell has below the lowest energy that is counted, as in the 2s bands of N, O and F, is left out, so its count can be short.", "Energies are from the valence-band top, and states are counted down to −12 eV, or −17 for Ba 5p. A shell may have gaps between its marks, so its centre is a mean and needn't be a level. Weight in a distant band can pull a mark far out, and the centre too.", "The U lowers the filled states of the shell that it acts on and raises the empty ones, so these figures depend on its size.", "The shares of the highest filled and the lowest empty state are means over any states that are degenerate with them. Those within 0.3 eV can differ, since a flatter band nearby can outweigh that state.", "The rest of the states lies in shells that aren't named, such as most elements' outer s, or in no orbital, as between the atoms. Most metals' empty p shells aren't projected on, so their neighbours' counts and shares take in part of that weight.", "The empty d shells of Ba and Ca are projected on for the shares, and not for the counts.", "The d shells of Ba and Ca are wide enough to take in part of the neighbours' states, so their weight in the filled states can be too high.", "These states are calculated without spin–orbit coupling, which would split Ba 5p.", "The remaining notes are on the crystal's structure and ground state.", "In our tests on oxides, the gap in r²SCAN with a U missed measured ones by 0.5 eV on average, and was about as often too wide as too narrow.", "r²SCAN+U can choose the wrong magnetic order, or give one to a crystal that really has none."], "values": {"filled_shells": {"Ba 5p": {"electrons_per_atom": 5.9, "centre_eV": -10.86, "lower_mark_eV": -10.9, "upper_mark_eV": -10.6}, "Fe 3d": {"electrons_per_atom": 5.8, "centre_eV": -4.5, "lower_mark_eV": -5.8, "upper_mark_eV": -0.7}, "O 2p": {"electrons_per_atom": 5.2, "centre_eV": -2.04, "lower_mark_eV": -4.9, "upper_mark_eV": -0.3}}, "shares_within_0.3_eV_of_the_valence_band_top_percent": {"O 2p": 78, "Fe 3d": 18, "Ba 5d": 1, "Ca 3d": 1, "the rest": 3}, "shares_within_0.3_eV_of_the_conduction_band_bottom_percent": {"Fe 3d": 83, "O 2p": 13, "Ba 5d": 1, "Ca 3d": 1, "the rest": 2}, "shares_of_the_highest_filled_state_percent": {"O 2p": 81, "Fe 3d": 17, "the rest": 3}, "shares_of_the_lowest_empty_state_percent": {"Fe 3d": 85, "O 2p": 10, "Ca 3d": 2, "the rest": 2}}, "structure": {"cell": {"a": 5.421, "c": 7.695}, "sites": [["Ba", "1a", 0, 0, 0], ["Ca", "1b", 0, 0, 0.5], ["Fe", "4h", "1/3", "2/3", 0.2403], ["O", "2c", "1/3", "2/3", 0], ["O", "6k", 0.3319, 0, 0.3031]], "relaxed_in": "r²SCAN+U (U = 2.5 eV on Fe)", "starting_structure": "a measured one from the Crystallography Open Database"}, "ground_state": {"method": "r²SCAN+U", "program": "our DFT code", "energy_above_hull_meV_per_atom": 0, "magnetic_order": "antiferromagnetic"}, "notes_on_the_results": {"notes": ["The highest energy at which Ba 5p holds most of the states is −10.75 eV, and the next band begins 4.75 eV above that."]}, "run_times": {"this_property": ["Our DFT code, r²SCAN+U single point with density of states, 2 runs (14 atoms, 144 k-points, 1,152-point k-mesh for the density of states, spin-polarised): 23 s each on 16 vCPUs (AMD EPYC).", "Of these, the runs added for the analysis of the shells used 6.1 vCPU-minutes.", "Of these, the runs added for the analysis of the band edges used 6.1 vCPU-minutes."]}}